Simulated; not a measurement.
{"series": "CHCCCHCHC* → CCHCHC* + CHC* on Rh(211)", "what_changes": "the layer that covers the face", "about": "These values are gathered from the members' own records, and the series may have further members that aren't given here. A pair of members is compared in the methods that have both. The methods disagree on it if two put it in opposite orders, each by more than any stated margin, and it's otherwise too close to tell if one is within that margin. Signs are counted likewise. A percentage is null where the mean size is within the margin. Agreement between methods doesn't show that they're right.", "quantities": [{"quantity": "the top above the reactants, in eV", "methods_and_checks": ["Plane-wave PAW DFT. rev-vdW-DF2 made the structures and vibrations, from starts that learned potentials proposed, and r²SCAN+rVV10, optB88-vdW and RPBE are single points on those structures. optB88-vdW is close kin to rev-vdW-DF2, so their agreement shows little. RPBE has no dispersion, so it binds large fragments too weakly, to the slab and to each other. A star marks what is adsorbed. Energies are electronic, with no zero-point energy unless they say so. PET-MAD ran with D3 dispersion. A covered cell keeps its whole layer, and no barrier to getting through that is counted. Against 15 barriers of small molecules on Ru, Rh, Ir and NiAl, derived from measurements (three are those of functionals that match molecular beams, one of them RPBE), the mean absolute error was 0.41 eV (46% of the mean size) in rev-vdW-DF2, 0.50 (55%) in r²SCAN+rVV10, 0.35 (39%) in optB88-vdW and 0.16 (18%) in RPBE. On average rev-vdW-DF2 put the 7 from the gas 0.56 eV (77%) too low, the 5 splittings on the surface 0.29 eV (31%) too low and the 3 recombinations 0.28 eV (22%) too high. In rev-vdW-DF2, 29 differences between them of over 0.2 eV (0.87 on average) were 58% off, and 86% had the right sign. So rev-vdW-DF2 missed our pass mark (0.2 eV and 25%, with differences under 50% off and 85% right in sign). RPBE met it. Trends between faces are barely tested. No measured case had a halogen, a precursor or a large ligand, or was on Mo or a silicide. That check is of clean faces. Among spectators only two values were checked, water's binding among O on Ru and CO's barrier to burning among O on Rh (with 0.44 of a layer, against the measured 0.5), and the mean absolute error was 0.18 eV (20% of the mean size) in rev-vdW-DF2, 0.33 (37%) in r²SCAN+rVV10, 0.18 (21%) in optB88-vdW and 0.27 (30%) in RPBE. These are too few for a pass."], "members": [{"member": "none", "rev-vdW-DF2": 1.06, "r²SCAN+rVV10": 1.03, "optB88-vdW": 1.18, "RPBE": 1.32}, {"member": "O*, 6 in the cell, or 5.6 a nm²", "note": "Its own record lists doubts. ", "rev-vdW-DF2": 1.09, "r²SCAN+rVV10": 1.11, "optB88-vdW": 1.1, "RPBE": 1.04}], "agreement": {"margin": 0.05, "all methods but RPBE": {"on_each_member's_sign": {"agree": 2, "disagree": 0}, "on_each_pair's_order": {"agree": 0, "disagree": 1}}, "all methods": {"on_each_member's_sign": {"agree": 2, "disagree": 0}, "on_each_pair's_order": {"agree": 0, "disagree": 1}}, "r²SCAN+rVV10 against rev-vdW-DF2": {"on_each_member's_sign": {"agree": 2, "disagree": 0}, "on_each_pair's_order": {"agree": 0, "disagree": 0, "too_close_to_tell": 1}, "mean_difference": -0.005, "mean_absolute_difference_as_percent_of_the_mean_size": 2.3, "mean_absolute_difference_in_changes_between_members_as_percent_of_their_mean_size": null}, "optB88-vdW against rev-vdW-DF2": {"on_each_member's_sign": {"agree": 2, "disagree": 0}, "on_each_pair's_order": {"agree": 0, "disagree": 0, "too_close_to_tell": 1}, "mean_difference": 0.065, "mean_absolute_difference_as_percent_of_the_mean_size": 6.0, "mean_absolute_difference_in_changes_between_members_as_percent_of_their_mean_size": null}, "RPBE against rev-vdW-DF2": {"on_each_member's_sign": {"agree": 2, "disagree": 0}, "on_each_pair's_order": {"agree": 0, "disagree": 0, "too_close_to_tell": 1}, "mean_difference": 0.105, "mean_absolute_difference_as_percent_of_the_mean_size": 14.4, "mean_absolute_difference_in_changes_between_members_as_percent_of_their_mean_size": null}}}]}